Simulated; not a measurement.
{"formula": "Ba2Ni3O8", "space_group": "C2/m", "property": "lattice thermal conductivity", "of": {"temperature_K": 600}, "method": {"name": "the phonons' Boltzmann equation with three-phonon, four-phonon and isotope scattering, and wave-like tunnelling between branches, on forces from r²SCAN+U", "program": "The DFT code, phono3py 4.13 and FourPhonon 1.3, with our own scripts for the force constants", "known_error": "In our test of r²SCAN near 300 K on 44 crystals that are bonded in three dimensions, it lay typically 13% above single crystals' measured values and 50% above polycrystals', and one in ten was off by a factor of 2."}, "notes": ["The crystal is taken as perfectly ordered, and any mixing of its elements on one kind of site, as in a solid solution, would usually lower the conductivity, and greatly if their masses differ widely.", "The conductivity is a mean over directions, for the perfect lattice as it is at 0 K, whether or not that survives to this temperature.", "The force constants were fitted to the forces in 108 randomly displaced supercells, with Born charges found by perturbation theory with r²SCAN+U.", "The strongest bonds set the cubic forces' share, which says little of a loosely held atom.", "The carriers' medians are weighted by the heat that each mode carries, and that of the free path needn't be the product of the other two. These medians follow whichever modes still carry the heat, so more scattering can raise them.", "Branches are counted from the lowest at each wavevector.", "The phonons' mesh has 810 wavevectors, and a listed mode's share of the heat is that of all its equivalent wavevectors together. The modes nearest Γ also stand for the longer waves that the mesh misses, so their shares, and those of the lowest frequencies, depend on the mesh.", "Tunnelling between branches is in the conductivity, and is left out of the shares of the heat and of the medians.", "The grains' walls are taken to scatter every phonon. The values by axis within one grain have the bulk crystal's tunnelling.", "An element's sites are numbered in the order in which the structure lists them.", "Wavevectors q are in the reciprocal axes of the conventional cell.", "The remaining notes are on the crystal's structure and ground state.", "In a compound of low-spin Fe, Co or Ni without moments, the gap in r²SCAN+U can be too wide as well as too narrow."], "structure": {"cell": {"a": 12.28, "b": 5.832, "c": 5.016, "beta": 108.85}, "sites": [["Ba", "4i", 0.2802, 0, 0.8191], ["Ni", "2a", 0, 0, 0], ["Ni", "4h", 0, 0.2501, 0.5], ["O", "4i", 0.0833, 0, 0.3925], ["O", "4i", 0.4099, 0, 0.5285], ["O", "8j", 0.0841, 0.2208, 0.8802]], "relaxed_in": "r²SCAN+U (U = 2.4 eV on Ni)", "starting_structure": "a guess, made by putting other elements into a known structure and scaling its cell"}, "values": {"conductivity_W_per_m_K": 4.5, "conductivity_by_axis_W_per_m_K": {"a": 3.3, "b": 4.4, "c": 5.6}, "isotopically_pure_conductivity_W_per_m_K": 4.5, "conductivity_in_100_nm_grains_W_per_m_K": 3.5, "conductivity_by_axis_within_one_100_nm_grain_W_per_m_K": {"a": 2.5, "b": 3.5, "c": 4.4}, "frequency_below_which_heat_is_carried_in_100_nm_grains_cm-1": {"50%": 81, "90%": 315}, "percent_of_heat_by_the_lowest_three_branches_in_100_nm_grains": 57, "lattice_thermal_diffusivity_mm2_per_s": 1.5, "isochoric_heat_capacity_MJ_per_m3_K": 2.93, "heat_carriers": {"median_free_path_nm": 18, "median_speed_km_per_s": 2.8, "median_lifetime_ps": 6.3, "percent_of_heat_capacity_that_carries_half_the_heat": 1.2}, "frequency_below_which_heat_is_carried_cm-1": {"50%": 67, "90%": 269}, "percent_of_heat_by_frequency_cm-1": {"0 to 50": 35, "50 to 100": 34, "100 to 150": 8, "150 to 200": 5, "200 to 250": 5, "250 to 300": 4, "300 to 350": 3, "350 to 400": 2, "over 400": 4}, "percent_of_heat_by_branch": {"1": 18, "2": 25, "3": 24, "4": 3, "5": 1, "6": 1, "7 to 39": 28}, "modes_that_carry_the_most_heat": [{"branch": 3, "at": "q = (0, 1/9, 0)", "equivalent_wavevectors": 2, "frequency_cm-1": 35, "speed_km_per_s": 5.2, "lifetime_ps": 32, "percent_of_heat": 2.3}, {"branch": 3, "at": "q = (1/5, 1/9, 0)", "equivalent_wavevectors": 4, "frequency_cm-1": 44, "speed_km_per_s": 5.2, "lifetime_ps": 16, "percent_of_heat": 1.9}, {"branch": 3, "at": "q = (0, 1/9, 1/9)", "equivalent_wavevectors": 4, "frequency_cm-1": 57, "speed_km_per_s": 5.2, "lifetime_ps": 15, "percent_of_heat": 1.9}, {"branch": 3, "at": "q = (1/5, 0, 0)", "equivalent_wavevectors": 2, "frequency_cm-1": 35, "speed_km_per_s": 6.1, "lifetime_ps": 22, "percent_of_heat": 1.8}, {"branch": 3, "at": "q = (0, 0, 1/9)", "equivalent_wavevectors": 2, "frequency_cm-1": 45, "speed_km_per_s": 5.4, "lifetime_ps": 19, "percent_of_heat": 1.6}, {"branch": 3, "at": "q = (1/5, 1/9, −1/9)", "equivalent_wavevectors": 4, "frequency_cm-1": 55, "speed_km_per_s": 5.1, "lifetime_ps": 13, "percent_of_heat": 1.6}, {"branch": 3, "at": "q = (1/5, 0, −1/9)", "equivalent_wavevectors": 2, "frequency_cm-1": 47, "speed_km_per_s": 5.5, "lifetime_ps": 16, "percent_of_heat": 1.4}, {"branch": 2, "at": "q = (1/5, 1/9, 0)", "equivalent_wavevectors": 4, "frequency_cm-1": 28, "speed_km_per_s": 3.1, "lifetime_ps": 34, "percent_of_heat": 1.4}], "heat_capacity_weighted_anharmonic_linewidth_percent_of_frequency": 2.1, "cubic_forces_at_classical_thermal_displacements_percent_of_harmonic": 20, "four_phonon_percent_of_heat_carrying_phonons_scattering": 6, "tunnelling_percent_of_conductivity": 8}, "ground_state": {"method": "r²SCAN+U", "program": "dft", "energy_above_hull_meV_per_atom": 184, "magnetic_order": "none"}, "notes_on_the_results": {"notes": ["The conductivity would be 6% higher without four-phonon scattering, and unchanged in the relaxation-time approximation.", "Our own correction for the longest sound waves, which phono3py's mesh samples poorly, gives 11% of the conductivity.", "Tunnelling isn't calculated again for the mean values without four-phonon scattering, with one isotope of each element and in grains, but is held at 0.35 W/(m K).", "By the fitted force constants, the lowest optical mode at Γ is 108 cm⁻¹, with 98% of its kinetic energy on Ba; and the lowest mode of the waves that double the cell, at the zone-boundary point q = (1, 0, 0), is 52 cm⁻¹, moving the atoms mostly along b, with 51% of its kinetic energy on Ni (36% on Ni2 and 15% on Ni1), 36% on O (14% on O3 and 11% on O2) and 13% on Ba.", "A separate calculation of its harmonic spectrum, by frozen waves, found no imaginary mode at its own wavevectors."]}, "run_times": {"this_property": ["Drawing of randomly displaced supercells: 2 s on 4 vCPUs (AMD EPYC).", "r²SCAN+U single point, 108 runs: from 9 s (39 atoms, 16 k-points) to 39 s (65 atoms, 3×3×3 k-mesh) on 16 vCPUs (AMD EPYC), summing to 32 min.", "r²SCAN+U single point, 4 runs (39 atoms, 12 k-points): 32 to 34 s each on 4 vCPUs (AMD EPYC), summing to 2.2 min.", "r²SCAN+U DFPT permittivity and Born charges with their ground state (13 atoms, 144 k-points, 288-point k-mesh for the field's response in a reduced basis): 4.1 min on 16 vCPUs (AMD EPYC).", "phono3py and FourPhonon, phonon Boltzmann transport with three-phonon scattering and randomly sampled four-phonon processes, after a fit of force constants to given forces (13 atoms, 810 three-phonon q-points): 6.6 min on 16 vCPUs (Intel Xeon).", "Together these used 12 vCPU-hours."]}}